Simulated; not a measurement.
{"formula": "AgGa3Al2", "space_group": "C2/m", "property": "plasma frequency and Fermi velocity", "method": {"name": "r²SCAN", "program": "The DFT code and BoltzTraP2 26.3.1", "known_error": "In our tests on 28 metals, its plasma frequencies missed the measured ones by 13% in the median and were mostly too high, most of all in the magnets Fe and FeSn, at 1.7 and 2.6 times the measured."}, "notes": ["BoltzTraP2 interpolated the bands from 14671 irreducible k-points. The sums over the Fermi surface are at 300 K, without spin–orbit coupling. The plasma frequency is Drude's, unscreened. All electrons are taken to have one mean free path λ, which isn't calculated. Correlations that make electrons heavier are left out."], "structure": {"cell": {"a": 17.564, "b": 2.892, "c": 8.767, "beta": 110}, "sites": [["Ag", "4i", 0.1978, 0, 0.0746], ["Ga", "4i", 0.0414, 0, 0.3998], ["Ga", "4i", 0.1788, 0, 0.6887], ["Ga", "4i", 0.4182, 0, 0.1715], ["Al", "4i", 0.1921, 0, 0.3831], ["Al", "4i", 0.429, 0, 0.8606]], "relaxed_in": "r²SCAN", "starting_structure": "a calculated one from the Alexandria database"}, "values": {"plasma_frequency_eV": 7.16, "rms_fermi_velocity_1e5_m_per_s": 10.0, "resistivity_times_mean_free_path_1e-16_ohm_m2": 10.3, "lowest_plasma_frequency_eV": 6.48, "highest_plasma_frequency_eV": 7.96, "resistivity_times_mean_free_path_along_best_axis_1e-16_ohm_m2": 8.85, "resistivity_times_mean_free_path_along_worst_axis_1e-16_ohm_m2": 12.0}, "ground_state": {"method": "r²SCAN", "program": "dft", "energy_above_hull_meV_per_atom": 108, "magnetic_order": "none"}, "notes_on_the_results": {"notes": ["The plasma frequency is 7.96 eV at 8° from [10−1], 6.95 along b and 6.48 at 30° from the normal to the ab plane, with a root mean square of 7.16. On their own k-mesh, these sums have 0.34 states per eV and atom at the Fermi level.", "The resistivity times λ is 8.85 × 10⁻¹⁶ Ω m² at 3° from [10−1], 10.6 along b and 12.0 at 25° from the normal to the ab plane, with a harmonic mean of 10.3."]}, "run_times": {"this_property": ["r²SCAN single point with band energies, 25 runs (12 atoms, 240 k-points): from 15 s (bands at 111 k-points) to 2.0 min (bands at 1,434 k-points) on 16 vCPUs, summing to 22 min.", "BoltzTraP2, band interpolation and Boltzmann transport, 4 runs (12 atoms, 7 bands): from 9 s (111 irreducible k-points) to 26 s (2,228 irreducible k-points) on 4 vCPUs (AMD EPYC), summing to 61 s.", "BoltzTraP2, band interpolation and Boltzmann transport, 2 runs (12 atoms, 7 bands): 2.1 min (7,170 irreducible k-points) and 14 min (14,671 irreducible k-points) on 32 vCPUs (Intel Xeon).", "Together these used 14 vCPU-hours."]}}